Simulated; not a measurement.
{"formula": "Zn3GaAl12", "space_group": "P4/mmm", "property": "optical response and colour of a metal", "method": {"name": "r²SCAN", "program": "dft", "known_error": "In our tests on 21 metals, its reflectance near 633 nm missed the measured one by 4 percentage points in the median, but by 19 to 28 in copper, TiN and AuAl₂, and in an earlier test by 38 in VN."}, "notes": ["The spectrum is that of independent particles, without local fields or spin–orbit coupling. The free electrons' damping isn't calculated, but taken as 0.1 eV. The transitions between bands are smeared by 0.1 eV, and their lifetimes, which would smooth peaks and dips, are left out.", "A reflectance is a flat surface's at normal incidence, and the colour is that of its mirror reflection in daylight. They and ε are means over polarisations. The film is free-standing and has that mean ε, and the sunlight is AM1.5G. The sphere is far smaller than the wavelength, and a value for a range is a mean over photon energy. The dip is the lowest clear local minimum from 390 to 750 nm, and its place is only rough.", "The lowest plasmon is taken as the first energy at which ε₁ rises through zero with an ε₂ under 2, or under 5 if that zero is sharp. The strongest peak of energy loss can lie far higher. Over 8 eV ε₁ often grazes zero, so the plasmon can be many eV wide, and another zero could have counted. Its energy hasn't been tested against measurement."], "structure": {"cell": {"a": 3.981, "c": 15.924}, "sites": [["Zn", "1a", 0, 0, 0], ["Zn", "2g", 0, 0, 0.2493], ["Ga", "1b", 0, 0, 0.5], ["Al", "1c", 0.5, 0.5, 0], ["Al", "1d", 0.5, 0.5, 0.5], ["Al", "2h", 0.5, 0.5, 0.2485], ["Al", "4i", 0, 0.5, 0.1243], ["Al", "4i", 0, 0.5, 0.3725]], "relaxed_in": "r²SCAN", "starting_structure": "a calculated one from the Alexandria database"}, "values": {"unscreened_plasma_energy_of_free_electrons_eV": 11.03, "least_unscreened_plasma_energy_over_polarisations_eV": 10.85, "polarisation_of_plasmon_and_onset": "none, as they are those of the mean ε", "lowest_plasmon_eV": 15.53, "interband_onset_eV": null, "reflectance_percent": {"450 nm": 89, "550 nm": 88, "633 nm": 84, "650 nm": 83}, "permittivity_at_633_nm": {"ε1": -49, "ε2": 42}, "dip_in_reflectance": {"wavelength_nm": 720, "reflectance_percent": 77}, "interband_ε2": {"0.5 eV": 125, "0.75 eV": 84, "1 eV": 30, "1.25 eV": 16, "1.5 eV": 15, "2 eV": 37, "3 eV": 7.7, "5 eV": 1.4}, "plasmonic_quality_−ε1/ε2_at_633_nm": 1.2, "colour_CIELAB": {"L*": 95, "a*": -1, "b*": -2, "C*": 2}, "sunlight_absorbed_by_an_opaque_piece_percent": 10, "daylight_through_a_10_nm_film_percent": 7, "width_of_hyperbolic_range_eV": 0.0, "absorption_of_a_small_sphere_in_water_um2_per_um3": {"400 to 700 nm": 3.1, "700 to 1350 nm": 1.1}, "mean_interband_ε2_from_800_to_2500_nm": 49}, "ground_state": {"method": "r²SCAN", "program": "dft", "energy_above_hull_meV_per_atom": 41, "magnetic_order": "none"}, "notes_on_the_results": {"notes": ["The free electrons' plasma energy is 11.03 eV (11.1 across c and 10.8 along c). With the transitions between bands, the lowest plasmon lies at 15.53 eV, where the mean ε₁ rises through zero and ε₂, with the free electrons' part, is 0.17.", "Up to 8 eV, the mean ε₂ of the transitions between bands has a local peak of 47 at 1.9 eV. It is already over 1 at 0.3 eV, the lowest energy that is looked at, so no onset is given. A clear window, in which it stays under 1 just above the plasmon, is looked for only where the plasmon lies under 5 eV.", "Between 0.5 and 5 eV, a small sphere of it in water absorbs with its most prominent peak at 1.72 eV, where its cross-section for each volume is 3.6 μm² per μm³ and ε is −27 + 36i. By 5 eV that cross-section has risen further, to 24. The sphere's plasmon needs ε₁ near −3.5 and a small ε₂."]}, "run_times": {"this_property": ["r²SCAN single point with independent-particle optics (16 atoms, 256 k-points, 128-point k-mesh for the optics, 124 bands, k·p interpolation between the k-points): 2.8 min on 4 vCPUs (AMD EPYC)."]}}